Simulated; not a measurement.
{"formula": "Gd(NO3)(OH)2", "space_group": "P2_1", "property": "the gap and the moments in a hybrid functional", "method": {"name": "a hybrid functional, starting from the crystal as relaxed in r²SCAN+rVV10", "program": "dft", "settings": {"hybrid": "r2SCANh"}, "run_in": "r²SCANh", "as_run": ["The DFT code calculated the crystal as relaxed in r²SCAN+rVV10, with no atom moved and in its magnetic order, in r²SCANh, which has 10% exact exchange at every range, with the rest of exchange and correlation from r²SCAN."], "in_general": "Bands and any moments are made self-consistent in the hybrid from the ground state's magnetic order, with atoms held and without spin–orbit coupling. The less a crystal screens, the more exact exchange it needs. In our tests against 125 nonmagnetic solids' measured gaps, HSE06 was mostly nearer where PBE0 gave under 5 eV, which averaged 0.5 too wide. PBE0 was nearer above. Beyond 6.5 eV both fell short. The DFT code gives the levels and the moments, and our own scripts find the band edges among them."}, "notes": ["The DFT code calculated the crystal as relaxed in r²SCAN+rVV10, with no atom moved and in its magnetic order, in r²SCANh, which has 10% exact exchange at every range, with the rest of exchange and correlation from r²SCAN."], "values": {"band_gap_by_r²SCANh_in_eV": 5.15}, "structure": {"cell": {"a": 6.245, "b": 3.71, "c": 7.663, "beta": 97}, "sites": [["Gd", "2a", 0.2362, 0, 0.4059], ["N", "2a", 0.28, 0.3772, 0.0686], ["H", "2a", 0.0999, 0.9968, 0.7613], ["H", "2a", 0.3337, 0.4795, 0.6909], ["O", "2a", 0.0229, 0.0049, 0.6437], ["O", "2a", 0.1546, 0.115, 0.0773], ["O", "2a", 0.3138, 0.5116, 0.9296], ["O", "2a", 0.3742, 0.4974, 0.2146], ["O", "2a", 0.3766, 0.4942, 0.574]], "relaxed_in": "r²SCAN+rVV10", "starting_structure": "a measured one from the Crystallography Open Database"}, "notes_on_the_results": {"notes": ["Band gap (r²SCANh): 5.15 eV, indirect. The least direct gap is 5.17 eV. That is in the zone of the magnetic cell, which is twice as large as the crystal's primitive cell and folds its bands. The nitrate ion also absorbs light near 4.1 eV, by an excitation within the ion, which a band gap leaves out (in water at 303 nm: Holliman et al., 2017, Sci. Rep. 7, 11105). r²SCAN+rVV10's own gap is 4.11 eV, and direct.", "Moments in r²SCANh: Gd 6.90 (6.89 before) μB, with a net moment of 0.00 μB per formula unit."]}, "run_times": {"this_calculation": ["r²SCANh single point with band energies (36 atoms, 16 k-points, bands at 9 k-points, spin-polarised): 1.8 min on 16 vCPUs (AMD EPYC)."]}}